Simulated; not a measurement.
{"formula": "LaCrF6", "space_group": "R-3m", "property": "magnetic ordering temperature, exchange couplings and magnons", "method": {"name": "r²SCAN+U (U = 1 eV on Cr) fit to collinear orders' energies, with a classical Monte Carlo", "program": "The DFT code and UppASD 6.0.2", "known_error": "On oxides and fluorides with a U it was mostly too low, and came within a quarter of the measured ordering temperature for 7 of 9 in our first test but only 1 of 11 in a second, where it gave 0.1 to 2 times the measured one, and it was far too high for a ferromagnetic iodide."}, "notes": ["These values belong to the calculated collinear order, which may well not be the real one, and another order would have others.", "The couplings are from the energies of collinear orders, with the relaxed crystal held. 18 runs were made, in cells of up to 32 atoms. The k-meshes have 24 to 48 points.", "The model leaves out anisotropy, which can hold a collinear order against a small gain.", "The Curie–Weiss temperature is much rougher than an ordering temperature, and can have the wrong sign where couplings compete.", "A coupling's neighbours are the number of such pairs that an atom of its first site has, on average.", "With the same couplings, quantum spins S would have mean-field and Curie–Weiss temperatures (S + 1)/S times as large as these classical ones.", "With a U the couplings and magnons may still be too strong. Classical spins order too low, which can hide that in the temperature.", "The remaining notes are on the crystal's structure and ground state.", "In our tests on five chlorides and bromides, the gap in r²SCAN with a U was up to 1.5 eV too narrow. We have tested no fluoride, whose gap may be several eV too narrow.", "r²SCAN+U can choose the wrong magnetic order, or give one to a crystal that really has none."], "caution": "The crystal's structure or ground state is in some doubt; see the notes after the results.", "structure": {"cell": {"a": 7.005, "c": 6.872}, "sites": [["La", "3a", 0, 0, 0], ["Cr", "3b", 0, 0, 0.5], ["F", "18h", 0.1211, 0.8789, 0.6745]], "relaxed_in": "r²SCAN+U (U = 1 eV on Cr)", "starting_structure": "a calculated one from the Alexandria database"}, "values": {"curie_temperature_K": null, "mean_field_temperature_K": null, "curie_weiss_temperature_K": 0.34, "model_keeps_the_order": false, "magnon_bandwidth_meV": null, "mean_spins_with_what_they_induce_μB": {"Cr": 3.0}, "chief_couplings": [{"pair": "Cr–Cr", "distance_Å": 4.65, "neighbours": 6, "J_meV": 0.03}, {"pair": "Cr–Cr", "distance_Å": 6.11, "neighbours": 6, "J_meV": -0.01}, {"pair": "Cr–Cr", "distance_Å": 6.87, "neighbours": 2, "J_meV": 0.0}, {"pair": "Cr–Cr", "distance_Å": 7.01, "neighbours": 6, "J_meV": 0.0}, {"pair": "Cr–Cr", "distance_Å": 8.41, "neighbours": 6, "J_meV": 0.0}]}, "ground_state": {"method": "r²SCAN+U", "program": "dft", "energy_above_hull_meV_per_atom": 53, "magnetic_order": "ferromagnetic", "kind_of_order_is_decided_in_this_method": false}, "notes_on_the_results": {"notes": ["They are fitted to E = −Σ J e·e over pairs of unit vectors, so a positive J favours parallel spins. There are 6 couplings, out to 9.3 Å, which take in those of longer bonds. Of the couplings, 1 is too small to tell from none, and taken as none. The fit misses the energies by 0.00 meV per spin, where those energies span 0.17 meV per spin.", "All of one atom's couplings add up to: Cr +0.09 meV.", "Cooled in UppASD, the model ends in a spiral with a period of about 15 Å, 0.02 meV per spin below this order. That gain is 28.9% of the cooled state's energy. In that state the Cr–Cr pairs at 4.65 Å that are parallel in this order have a mean cosine of +0.57, and the Cr–Cr pairs at 6.11 Å that are parallel in this order have a mean cosine of −0.35.", "In a classical Monte Carlo (UppASD) the cooled state orders at 0.29 K, against 0.48 K in mean field. Since that state isn't the collinear order that was calculated, neither of its temperatures is given as a value.", "The remaining notes are on the crystal's structure and ground state.", "The crystal's relaxation moved far from the starting structure.", "The crystal's relaxation began in space group C2/m with 8 atoms in the primitive cell, and ended within 0.03 Å of the higher symmetry of space group R-3m.", "The magnetic order is undecided, since the lowest states are too close to rank with confidence."]}, "run_times": {"this_property": ["r²SCAN+U single point, 6 runs (16 atoms, 48 k-points, spin-polarised): 14 to 33 s each on 4 vCPUs (Intel Xeon), summing to 1.9 min.", "r²SCAN+U single point, 12 runs (32 atoms, spin-polarised): from 5 s (24 k-points) to 18 s (32 k-points) on 16 vCPUs, summing to 1.9 min.", "UppASD, classical Heisenberg Monte Carlo temperature scan with the model's ground state (1 spin and 13 couplings per cell, supercells of some thousands of spins): 26 s on 16 vCPUs (AMD EPYC).", "Together these used 46 vCPU-minutes."]}}